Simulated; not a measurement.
{"formula": "BiPtSe", "space_group": "P2_13", "property": "orbital make-up of the electronic states", "method": {"name": "r²SCAN, with Löwdin's projections of the states", "program": "our DFT code", "known_error": "In our tests on 61 crystals, our DFT code and VASP agreed within 0.05 eV on a centre and 1 point on a share nine times in ten, but another choice of orbitals often changes a share by 10 to 60% of itself, and typically moves a centre by 0.1 eV, or by 0.3 for an early metal's d and 0.7 for a metal's p."}, "notes": ["Our DFT code projects the states on free atoms' orbitals, made orthogonal by Löwdin's method, and our own script averages over energy, so counts and shares are approximate.", "A shell's centre is the mean energy of the middle 80% of its filled states, over all its element's atoms, and its marks are the means around their 10% and 90% points. Its count includes its share of the bonds, so a formally empty shell has one too.", "Energies are from the Fermi level, and states are counted down to −12 eV, or −17 for Bi 6s, Bi 6p and Se 4p. A shell may have gaps between its marks, so its centre is a mean and needn't be a level. Weight in a distant band can pull a mark far out, and the centre too.", "Densities of states are of both spins, and are converged to about 5%, except beside narrow peaks and in dips. Those at the Fermi level are averaged over about 0.1 eV, so beside a steep edge they take in its tail.", "The rest of the states lies in shells that aren't named, such as most elements' outer s, or in no orbital, as between the atoms. Most metals' empty p shells aren't projected on, so their neighbours' counts and shares take in part of that weight.", "These states are calculated without spin–orbit coupling, which would split Bi 6p, Pt 5d and Se 4p."], "structure": {"cell": {"a": 6.505}, "sites": [["Bi", "4a", 0.3716, 0.3716, 0.3716], ["Pt", "4a", 0.0104, 0.0104, 0.0104], ["Se", "4a", 0.6201, 0.6201, 0.6201]], "relaxed_in": "r²SCAN", "starting_structure": "a calculated one from the Materials Project"}, "values": {"filled_shells": {"Bi 6s": {"electrons_per_atom": 1.9, "centre_eV": -11.29, "lower_mark_eV": -12.8, "upper_mark_eV": -5.7}, "Bi 6p": {"electrons_per_atom": 2.8, "centre_eV": -3.89, "lower_mark_eV": -7.5, "upper_mark_eV": -1.4}, "Pt 5d": {"electrons_per_atom": 8.9, "centre_eV": -3.62, "lower_mark_eV": -5.5, "upper_mark_eV": -1.9}, "Se 4p": {"electrons_per_atom": 4.4, "centre_eV": -4.11, "lower_mark_eV": -6.3, "upper_mark_eV": -1.3}}, "states_at_the_fermi_level_per_eV_per_atom": 0.47, "mean_states_per_eV_per_atom_in_ranges_from_the_fermi_level": {"−1.5 to 0 eV": 0.3, "−0.3 to 0 eV": 0.52, "0 to 0.3 eV": 0.32, "0 to 1.5 eV": 0.36}, "shares_at_the_fermi_level_percent": {"Pt 5d": 38, "Se 4p": 33, "Bi 6p": 15, "Bi 6s": 7, "the rest": 7}, "states_at_the_fermi_level_per_eV_per_atom_of_its_element": {"Bi 6s": 0.097, "Bi 6p": 0.22, "Pt 5d": 0.54, "Se 4p": 0.47}}, "ground_state": {"method": "r²SCAN", "program": "our DFT code", "energy_above_hull_meV_per_atom": 0, "magnetic_order": "none"}, "notes_on_the_results": {"notes": ["Within 1.5 eV of the Fermi level the density of states, per eV and atom and averaged over about 0.1 eV, is highest (0.55) at −0.10 eV. It stays above half of that from −0.68 to +0.58 eV. Within 1.5 eV of the Fermi level it is lowest (0.015) at −1.05 eV."]}, "run_times": {"this_property": ["Our DFT code, r²SCAN single point with density of states (12 atoms, 6×6×6 k-mesh, 10×10×10 k-mesh for the density of states): 30 s on 16 vCPUs (AMD EPYC)."]}}